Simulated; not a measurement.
{"property": "migration barrier of a dopant or an impurity", "host": "Si2N2O", "host_structure": "orthorhombic", "guest": "Pt", "defect": "interstitial Pt", "charge": 0, "unpaired_electrons": 0, "choice_of_charge": "A rough first look in r²SCAN tried the charges +2, +1 and 0. This one was taken as the lowest of those over part of the gap. It needn't be the stable one at a given Fermi level.", "definition": "The highest point of the lowest path that was found on which the guest can travel without end in at least one direction, counted from the defect's lowest form (a form is a relaxed local minimum), at a fixed charge and spin. As for diffusion in equilibrium, the path needn't pass through that form, though a guest that starts there has to get out of it first. The guest may take a host atom's site while that atom stays beside it (within 3.3 Å for the lowest form, unless the path has a lower one, and about 4.7 Å on the way, or 0.3 Å more in the larger cell). It leaves out the energy to form the defect, and any trapping at others.", "method": "Plane-wave PAW DFT in our DFT code, on the host's r²SCAN lattice, with the supercell fixed and all atoms free. Forms were relaxed from many starts and joined by climbing-image elastic bands, in r²SCAN at 420 eV, in 80 sites with one mean-value k-point. The search then went on from its low forms and hops in 240 sites with the Γ point. In all it took 169 relaxations and 114 bands in r²SCAN. r²SCAN's barrier is from single points on the deciding structures, at 520 eV with one mean-value k-point. HSE06's adds to each of those the change from r²SCAN to HSE06 in the 80-site cell, where both relaxed the forms and the bands. HSE06 had no search of its own. The barrier has no spin polarisation. Single points at 420 eV, with the searches' k-points, then tested the lowest form and the highest saddle against r²SCAN's triplet and, if that lay under 2.5 eV above, against a start with opposite spins. Warnings about magnetism can come from those. There is no zero-point, thermal, spin–orbit or added dispersion term.", "known_errors": "Against measured barriers of interstitials, r²SCAN missed 13 in covalent semiconductors, mostly silicon, by 0.11 eV on average (at worst 0.75 too low); 5 of H, Li and He in TiO₂, SnO₂ and In₂O₃ by 0.42 eV on average (at worst 1.15 too low); and 10 loosely measured ones, most in nitrides, by 0.43 eV on average (at worst 1.15 too low). HSE06 did about as well. None was of a halogen or in HfO₂, ZrO₂ or Al₂O₃, and a measured barrier can include trapping or be along a harder direction. The search can miss a lower form or path. A second one, with other random starts and twice the effort, moved 3 of 97 barriers by over 0.1 eV. VASP, on the same structures, came within 0.02 eV of 18 r²SCAN barriers of closed-shell defects in hosts with a gap, on average, and 0.11 at worst.", "migration_barrier_eV": {"r2SCAN": 0.77, "HSE06": 0.7}, "r2SCAN_barrier_is_for_travel": "along [0 0 1]", "directions": {"about": "These are r²SCAN's as relaxed, and those by extent count from form A. Directions and planes are in the conventional cell, and stand for their equivalents, which together may span more dimensions than one path does. All but the lowest had a lighter search, and so are upper bounds.", "r2SCAN_barriers_by_extent_of_travel_eV": {"along [0 0 1]": 0.77, "within the (1 0 0) plane": 3.48}}, "path": {"about": "Structures and energies here are r²SCAN's as relaxed, before the final single points, and energies count from form A. A letter stands for all of a form's copies by symmetry, and a hop may be taken either way. Up to five of the lowest forms are listed, with those on the path. Other atoms than those named may lie well off their sites.", "forms": {"A": {"r2SCAN_energy_eV": 0.0, "is": "Pt between the sites. Nearest to the guest are 2 O at 2.05 to 2.12 Å."}, "B": {"r2SCAN_energy_eV": 0.05, "is": "Pt between the sites. Nearest to the guest are 2 N at 2.10 Å and 2 Si at 2.49 to 2.51 Å."}, "C": {"r2SCAN_energy_eV": 0.09, "is": "Pt between the sites. Nearest to the guest are 1 N at 2.13 Å, 1 O at 2.16 Å and 1 Si at 2.44 Å."}, "D": {"r2SCAN_energy_eV": 0.2, "is": "Pt between the sites. Nearest to the guest are 1 N at 2.13 Å, 1 O at 2.22 Å, 3 Si at 2.52 to 2.61 Å and 1 N at 2.61 Å."}}, "hops": [{"hop": 1, "between": ["A", "C"], "largest_moves": "Pt by 1.5 Å", "r2SCAN_energies_along_it_eV": [0.0, 0.22, 0.77, 0.29, 0.09], "is_the_highest": true, "its_moments_or_occupations_change_on_the_way": true}, {"hop": 2, "between": ["A", "C"], "largest_moves": "Pt by 1.3 Å", "r2SCAN_energies_along_it_eV": [0.0, 0.16, 0.43, 0.23, 0.09]}], "a_sequence_of_hops_that_repeats": [1, 2], "at_the_highest_saddle": "Nearest to the guest are 1 O at 2.15 Å, 1 O at 2.38 Å, 1 N at 2.53 Å and 1 Si at 2.61 Å."}, "r2SCAN_as_relaxed_by_sites_in_the_supercell_eV": {"80": 0.78, "240": 0.77, "80, for the larger cell's form and saddle": 0.77}, "structures": {"about": "The cells are the host's r²SCAN ones. The atoms are those within 4.5 Å of the guest, in Å from it, as r²SCAN relaxed them. The saddle needn't lie beside the lowest form.", "space_group": "Cmc2_1 (36)", "conventional_cell_ang": [[8.884, 0.0, 0.0], [0.0, 5.501, 0.0], [0.0, 0.0, 4.856]], "supercell_ang": [[8.884, 11.003, 0.0], [8.884, -11.003, 0.0], [8.884, 0.0, -14.568]], "lowest_form": ["Pt 0.00 0.00 0.00", "O 0.00 1.67 -1.19", "O 0.00 -1.59 1.40", "Si 1.62 1.86 -0.76", "Si -1.62 1.86 -0.76", "N -2.59 -0.74 0.94", "N 2.59 -0.74 0.94", "N 2.02 2.07 0.91", "N -2.02 2.08 0.90", "Si -1.62 -1.96 1.67", "Si 1.62 -1.96 1.67", "N 2.60 0.67 -1.54", "N -2.60 0.67 -1.54", "Si -2.89 -0.85 -0.77", "Si 2.89 -0.85 -0.77", "N -1.99 -2.11 -1.53", "N 1.99 -2.11 -1.53", "Si -2.90 0.81 1.67", "Si 2.90 0.81 1.67", "O 0.00 -1.62 -3.43", "Si -1.58 -3.60 -0.77", "Si 1.58 -3.60 -0.77", "O 0.00 -3.90 -1.02", "Si -1.58 -1.95 -3.19", "Si 1.58 -1.95 -3.19", "N -1.93 -3.47 0.91", "N 1.93 -3.47 0.91", "O 0.00 3.84 1.40", "O 0.00 1.56 3.84", "N 1.96 3.39 -1.51", "N -1.96 3.40 -1.51", "N -2.50 0.66 3.34", "N 2.51 0.66 3.34", "Si 1.58 3.56 1.66", "Si -1.58 3.56 1.66", "N -1.93 -2.10 3.35", "N 1.94 -2.10 3.35", "Si 2.91 0.81 -3.22", "Si -2.91 0.81 -3.22"], "highest_saddle": ["Pt 0.00 0.00 0.00", "O 0.17 2.03 0.69", "O 0.18 -1.48 -1.85", "N -1.81 -1.77 0.18", "Si -1.43 -1.59 -1.50", "N -2.50 1.09 0.23", "N 2.18 -1.79 0.18", "Si 1.78 -1.62 -1.49", "Si -1.46 2.27 0.96", "Si -2.71 -0.48 0.95", "N 2.74 1.04 0.22", "Si 1.79 2.28 0.96", "Si 3.05 -0.50 0.95", "N -2.36 -0.35 -2.24", "Si -2.73 1.17 -1.48", "O 0.17 -1.27 3.16", "N 2.67 -0.35 -2.24", "N -2.34 -0.36 2.63", "Si 3.05 1.16 -1.48", "O 0.18 -3.57 0.69", "Si -1.40 -3.27 0.95", "N -1.79 2.40 -2.23", "N 2.67 -0.36 2.62", "Si 1.76 -3.27 0.95", "N 2.12 2.40 -2.23", "N -1.77 2.40 2.63", "Si -1.40 -1.60 3.38", "Si 1.74 -1.60 3.38", "N 2.12 2.40 2.63", "N -1.77 3.78 0.20", "N -1.82 -3.10 -2.25", "N 2.13 3.78 0.19", "Si -1.40 3.91 -1.48", "N 2.17 -3.12 -2.25", "O -4.27 -0.87 0.71", "N -1.76 -3.11 2.62", "Si -2.70 1.15 3.39"]}, "warnings_in_any_run_including_those_set_aside": {"cutoff_below_recommended": "The cutoff of 420 eV is below the recommended 500 eV.", "changed_orbitals": "An atom's p, d or f electrons moved to other orbitals or atoms between two SCF runs.", "neb_electronic_states": "The barrier may be based on energies from two different electronic states.", "neb_end_point": "The last end point is at least 0.097 eV higher than another geometry on the same side of the energy maximum, so the barrier from this end point is underestimated.", "lost_moment": "An atom or the cell lost its initial magnetic moment."}, "run_times": ["a first look at one charge, with several r²SCAN relaxations side by side, in our DFT code (81 atoms): 213 s on 16 vCPUs (AMD EPYC).", "a stretch of the search, which is many r²SCAN relaxations and elastic bands, in our DFT code, 3 runs (81 to 241 atoms): 1,580 to 6,146 s each on 16 vCPUs (AMD EPYC).", "r²SCAN single point, in our DFT code, 2 runs (81 atoms): 14 to 15 s each on 16 vCPUs (AMD EPYC).", "r²SCAN single point, at the higher cutoff and on the finer mesh, in our DFT code, 4 runs (241 atoms): 44 to 63 s each on 16 vCPUs (AMD EPYC).", "relaxations in r²SCAN and then in HSE06, in our DFT code, 3 runs (81 atoms): 56 to 61 s each on 16 vCPUs (AMD EPYC).", "elastic bands in r²SCAN and then in HSE06, with their ends' relaxations, in our DFT code (81 atoms): 250 s on 16 vCPUs (AMD EPYC).", "HSE06 single point, in our DFT code (81 atoms): 36 s on 16 vCPUs (AMD EPYC).", "r²SCAN single points that test a closed shell against spin-polarised states, in our DFT code (241 atoms): 169 s on 16 vCPUs (AMD EPYC).", "r²SCAN and HSE06 single points that test a closed shell against spin-polarised states, in our DFT code, 2 runs (81 atoms): 151 to 166 s each on 16 vCPUs (AMD EPYC)."]}